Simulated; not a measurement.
{"kind": "the pinning of a ferroelectric domain wall by a point defect", "material": "HfO₂", "phase": "the polar orthorhombic phase (Pca2₁), with its long axis a, its polar and spacer layers of oxygen stacked along b, and its polar axis c. Its non-polar parent is taken as the cubic fluorite", "condition": "on its own relaxed lattice", "wall": "180° wall on (010), with the tetragonal pattern reversed and the polar layers in register, which is locally Pbca", "domains": "B is A under the operation (a,b,−c) about a cation's site of the cubic fluorite. The tetragonal pattern is the oxygen columns' alternating shift along a.", "route": "As the wall moves, the threefold oxygens pass through the cations' plane, into the next tetrahedron along c. A layer that is half switched shears towards the monoclinic phase, and isn't counted as a form of this wall.", "defect": "a vacancy of O, neutral", "site": "at (0.25, 0.75, 0.25) of the non-polar parent's cell. The oxygen's site has 3 cation neighbours in A and 3 in B", "method": "Plane-wave PAW DFT at 0 K, with no applied field and no zero-point energy, in our DFT code, whose builds are named with the runs below. The main method is r²SCAN+rVV10, on whose forces the structures were relaxed. The periodic cell has 336 sites and two walls, and is 35 Å long. Its vectors are held at the clean cell's, midway through a step. The defect repeats every 10.5 Å along the wall, one to 106 Å², and every energy is for that area. One wall was put at 4 places, 5.0 Å apart. At each, the defect began on its own site, wherever the switching had carried that, and its diffusion wasn't searched. Deep in a domain the defect lies 12.5 Å or more from either wall. Each time DFT relaxed it, the learned potential PET-MAD then relaxed 11 shaken copies, and DFT tried the lowest other forms that it found, and those from the wall's other places, if any. PET-MAD also relaxed up to 22 starts each time with one nearby oxygen moved by about 1 Å. DFT tried up to three low forms from those, and any like forms from the other places, short of a hop, which lowered none of the structures. Switching carries the defect along, and a wall that leaves it behind wasn't calculated. A wall's stated distance leaves out any slide or lean of under a fifth of a step. At its lowest place, the host's moves and any empty site count from a clean cell whose wall lies only about there, which can shift them by 0.1 Å or more. A climbing elastic band joins each place to the next. It began on the clean wall's path, and on another too where PET-MAD found a lower one from other orders of the moving rows. The values in r²SCAN, PBEsol, LDA and HSE06 are single points on the main method's structures, stretched to each one's own lattice, which tend to agree better than separate relaxations would. Our DFT code's energies are on a shifted 2×2×1 k-mesh, at a cutoff of 540 eV (510 in HSE06). Its search for lower electronic states was on for each of those points. They began as closed shells, and all of the main method's were also tested with spin.", "numerical_checks": "For 55 cases in AlN, GaN and ZnO, a cell of 1.5 or 2 times the area, with longer columns, changed 54 bindings by 0.012 eV on average (7% of their mean size, and 0.15 eV at most, though some under 0.04 eV rose by half or more), and one by 0.22 eV, or 46% (GaN's N vacancy with a charge of +3, which took another form in the wider cell). But the barrier through the defect, less the clean wall's, fell in 46 of the 47 that have one, on average by about 100% of its mean size, and in nine enough to change its sign. For three defects in PbTiO₃, at 2.25 times the area, those two changes were 27% and 87%. For six at HfO₂'s Pbca wall, at twice the area, they were 7% and 104%, and for a charged vacancy the second changed sign. At another of HfO₂'s (010) walls three bindings fell by 8 to 38%, most for a charged vacancy that had held the wall partway through a step. So barriers, and such bindings, hold only for the cell that is named. Other walls of fluorites, and the niobates, hadn't been compared so. In 16 cases VASP's bindings on the same structures differed by 4% on average. Three times as many shaken copies changed none of 15 defects in AlN, HfO₂ and PbTiO₃ by over 1 meV, but shakes can miss a lower form altogether. Only fluorites can have had such starts, and the method says if they did. ", "series": ["The 180° wall on (010), with the tetragonal pattern reversed and the polar layers in register, which is locally Pbca, moving so that the threefold oxygens pass through the cations' plane, into the next tetrahedron along c, in HfO₂, on its own relaxed lattice, with a defect at (0.25, 0.75, 0.25) of the non-polar parent's cell, in a supercell of 336 sites, changing the defect", "The 180° wall on (010), with the tetragonal pattern reversed and the polar layers in register, which is locally Pbca, moving so that the threefold oxygens pass through the cations' plane, into the next tetrahedron along c, in HfO₂, with a vacancy of O, neutral, at (0.25, 0.75, 0.25) of the non-polar parent's cell, changing the cell's width", "The 180° wall on (010), with the tetragonal pattern reversed and the polar layers in register, which is locally Pbca, moving so that the threefold oxygens pass through the cations' plane, into the next tetrahedron along c, with a vacancy of O, neutral, at (0.25, 0.75, 0.25) of the non-polar parent's cell, in a supercell of 336 sites, changing the crystal"], "lab_check": "No measured wall energy, barrier or binding energy was found for HfO₂ or ZrO₂, so these values are unchecked. Of the first twelve 180° walls calculated in Hf₀.₅Zr₀.₅O₂, the main method's lowest is the one that is locally Pbca, which is the one that has been imaged (PMC8814215). That is a weak test, since earlier calculations agree. A preprint's line scans find more La at two of HfO₂'s walls than in the domains (arXiv:2603.15041), and our mark, set beforehand, was that La paired with a vacancy binds by over 0.05 eV at more than half of the walls. It does so at four of the six that were calculated, one of them by only 0.07 eV, and the other two give no binding, since the vacancy hops. That too is weak, as it tests only a sign, and our rule for telling a hop was settled after those runs.", "frame": "The wall lies in the xy plane, with the domain A above it and B below, and a step moves it upwards, so that B grows. From the non-polar parent, A's cations are shifted against its anions towards +x, and B's towards −x, and at a 90° wall both towards +z as well. A row is a line of atoms along x.", "meanings": "The binding energy is how far the lowest of the wall's places lies below the defect deep in the domain that it prefers. It's about zero or negative for a defect that repels the wall. It's counted from the named site, and another may be far lower even in a domain. The highest climb is the largest rise from any place to a later one as the wall passes, where steps beyond those calculated are taken to have the clean barrier.", "binding_energy_eV": {"r²SCAN+rVV10": 0.012, "r²SCAN": 0.011, "PBEsol": 0.013, "LDA": 0.015, "HSE06": 0.009}, "energy_deep_in_B_less_that_deep_in_A_eV": {"r²SCAN+rVV10": 0.0, "r²SCAN": -0.002, "PBEsol": -0.001, "LDA": 0.001, "HSE06": -0.003}, "clean_wall's_barrier_eV": {"r²SCAN+rVV10": 1.57, "r²SCAN": 1.609, "PBEsol": 1.488, "LDA": 1.542, "HSE06": 1.72}, "barrier_of_the_step_through_the_defect_upwards_and_downwards_eV": {"r²SCAN+rVV10": [1.392, 1.333], "r²SCAN": [1.422, 1.366], "PBEsol": [1.308, 1.25], "LDA": [1.355, 1.293], "HSE06": [1.527, 1.477]}, "highest_climb_to_pass_the_defect_upwards_and_downwards_eV": {"r²SCAN+rVV10": [1.624, 1.611], "r²SCAN": [1.659, 1.648], "PBEsol": [1.535, 1.522], "LDA": [1.591, 1.576], "HSE06": [1.763, 1.755]}, "agreement": "Every method puts the defect's binding energy to the wall within 0.02 of zero. The methods agree on the sign of the barrier of the step through the defect, as the mean of its two directions, less the clean wall's, and span 5% of the largest value. The methods agree on the sign of the highest climb to pass the defect, in the harder direction, less the clean wall's barrier, and span 20% of the largest value.", "as_the_wall_passes": {"states": ["defect deep in A", "wall 7.5 Å below the defect", "top of band 1", "wall 2.5 Å below the defect", "top of band 2", "wall 2.5 Å above the defect", "top of band 3", "wall 7.5 Å above the defect", "defect deep in B"], "energies_eV": {"r²SCAN+rVV10": [0.0, 0.001, 1.567, -0.012, 1.38, 0.047, 1.611, 0.001, 0.0], "r²SCAN": [0.0, 0.0, 1.604, -0.012, 1.41, 0.044, 1.646, -0.001, -0.002], "PBEsol": [0.0, 0.001, 1.489, -0.013, 1.294, 0.044, 1.521, 0.0, -0.001], "LDA": [0.0, 0.001, 1.544, -0.015, 1.34, 0.047, 1.577, 0.0, 0.001], "HSE06": [0.0, 0.0, 1.714, -0.012, 1.515, 0.039, 1.752, -0.002, -0.003]}}, "in_r²SCAN+rVV10": {"clean_wall_energy_mJ_per_m2": -39, "single_domain": {"lattice_Å": {"a": 5.231, "b": 5.018, "c": 5.043}, "change_of_polarisation_as_the_wall_passes_by_Berry_phases_µC_per_cm2": 136.1}, "deep_in_A": {"a vacancy of O": {"distances_of_the_nearest_counter_ions_from_the_empty_site_Å": [1.99, 2.12, 2.15, 3.24]}, "furthest_move_of_a_host_atom": "O, by 0.07 Å"}, "deep_in_B": {"a vacancy of O": {"distances_of_the_nearest_counter_ions_from_the_empty_site_Å": [1.99, 2.13, 2.14, 3.24]}, "furthest_move_of_a_host_atom": "O, by 0.07 Å"}, "at_the_lowest_of_the_wall's_places": {"a vacancy of O": {"distances_of_the_nearest_counter_ions_from_the_empty_site_Å": [2.0, 2.12, 2.16, 3.3]}, "furthest_move_of_a_host_atom": "O, by 0.08 Å"}}, "from_the_last_filled_level_to_the_first_empty_one_on_the_k-mesh_deep_in_A_deep_in_B_and_at_the_lowest_place_eV": {"r²SCAN+rVV10": [1.85, 1.85, 1.85], "HSE06": [2.46, 2.46, 2.45], "with_the_walls_and_no_defect": {"r²SCAN+rVV10": 4.97, "HSE06": 6.1}}, "structure_in_r²SCAN+rVV10": {"about": "The atoms within 3.9 Å of the defect at the lowest of the wall's places, in Å from it.", "atoms": ["Hf -0.634 0.828 -1.703", "Hf -0.677 -1.771 0.944", "Hf 1.874 0.495 0.951", "O 0.604 -0.715 2.252", "O 0.024 2.567 -0.743", "O -0.002 -2.589 -0.769", "O 0.609 1.897 1.908", "O 0.651 -0.572 -2.635", "O 2.528 -1.277 0.012", "O -2.534 -1.294 0.003", "O -2.507 1.329 -0.776", "O 2.525 1.324 -0.785", "O -1.917 -0.573 2.347", "Hf 1.873 -2.110 -1.713", "O -1.864 -0.706 -2.651", "Hf -3.154 0.491 0.957", "O -1.914 2.056 1.920", "Hf -0.653 0.842 3.270", "Hf -0.657 3.457 0.964", "O 0.628 1.916 -3.099", "O 0.606 -3.337 1.910"]}, "run_times": ["r²SCAN+rVV10 relaxation of the unit cell in our DFT code, with starts or steps proposed by the learned potential PET-MAD, and its Berry phases (12 atoms): 73 s on 8 vCPUs (AMD EPYC).", "r²SCAN+rVV10 relaxations and elastic bands of a clean wall in our DFT code, with starts or steps proposed by the learned potential PET-MAD (84 atoms): 2,595 s on 8 vCPUs (AMD EPYC).", "r²SCAN+rVV10 single points in our DFT code, with a search for lower electronic states (84 atoms): 558 s on 8 vCPUs (AMD EPYC).", "r²SCAN+rVV10 relaxations and elastic bands of the clean wall in the defect's cell, in our DFT code, with starts or steps proposed by the learned potential PET-MAD (336 atoms): 10,434 s on 32 vCPUs (AMD EPYC).", "r²SCAN+rVV10 relaxations of the defect with the wall at one place, in our DFT code, with starts or steps proposed by the learned potential PET-MAD, 6 runs (335 atoms): 375 to 562 s each on 32 vCPUs (AMD EPYC).", "r²SCAN+rVV10 relaxations in our DFT code, where the defect's forms at the wall's places differed, from each other's: 6 s on 32 vCPUs (AMD EPYC).", "a search by the learned potential PET-MAD for forms of the defect with one anion moved far, and r²SCAN+rVV10 relaxations in our DFT code of any low ones, 6 runs: 299 to 950 s each on 32 vCPUs (AMD EPYC, Intel Xeon).", "r²SCAN+rVV10 elastic bands of one step of the wall, in our DFT code, with starts or steps proposed by the learned potential PET-MAD, 3 runs (335 atoms): 4,430 to 16,340 s each on 32 vCPUs (AMD EPYC).", "r²SCAN+rVV10 single points in our DFT code, with a search for lower electronic states, 2 runs (335 to 336 atoms): 2,809 to 24,069 s each on 32 vCPUs (AMD EPYC, Intel Xeon).", "r²SCAN relaxation of the unit cell in our DFT code, with starts or steps proposed by the learned potential PET-MAD, and its Berry phases (12 atoms): 61 s on 8 vCPUs (AMD EPYC).", "r²SCAN single points in our DFT code, with a search for lower electronic states, 2 runs (335 to 336 atoms): 3,114 to 5,581 s each on 32 vCPUs (AMD EPYC).", "PBEsol relaxation of the unit cell in our DFT code, with starts or steps proposed by the learned potential PET-MAD, and its Berry phases (12 atoms): 63 s on 8 vCPUs (AMD EPYC).", "PBEsol single points in our DFT code, with a search for lower electronic states, 2 runs (335 to 336 atoms): 504 to 1,890 s each on 32 vCPUs (AMD EPYC, Intel Xeon).", "LDA relaxation of the unit cell in our DFT code, with starts or steps proposed by the learned potential PET-MAD, and its Berry phases (12 atoms): 55 s on 8 vCPUs (AMD EPYC).", "LDA single points in our DFT code, with a search for lower electronic states, 2 runs (335 to 336 atoms): 631 to 1,455 s each on 32 vCPUs (AMD EPYC).", "HSE06 relaxation of the unit cell in our DFT code, with starts or steps proposed by the learned potential PET-MAD (12 atoms): 63 s on 8 vCPUs (AMD EPYC).", "HSE06 single points in our DFT code, with a search for lower electronic states, 2 runs (335 to 336 atoms): 404 to 744 s each on one H200."]}